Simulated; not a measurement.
{"formula": "U2Np3O10", "space_group": "P-1", "property": "Bader charges", "method": {"name": "r²SCAN+U (U = 1 eV on uranium and 1 eV on Np), with Bader's analysis of the density", "program": "our DFT code", "known_error": "In our tests on over 100 crystals, our DFT code's and VASP's mean charges of an element differed by 0.01 e in the median, and by about 0.3 e at most, in perchlorates, where our DFT code's match a calculation with all the electrons."}, "notes": ["A Bader charge is not an oxidation state: in a salt it's usually smaller, and in an alloy it also counts how the atoms share the space.", "Our own script averages the atoms' charges, and gives any maximum of the density on a bond between two like atoms of a non-metal or metalloid to those atoms.", "The values leave out spin–orbit coupling.", "The remaining notes are on the crystal's structure and ground state.", "The ground state's moments on uranium and neptunium are the spins alone, without the orbital moments that spin–orbit coupling brings. The real moments on uranium and neptunium, and their order, may be quite different, or they may vanish.", "An order of f orbitals can distort a crystal far more here than it really does.", "In our tests on UO₂, CeO₂ and CeF₃, the gap in r²SCAN+U was about 1 to 3 eV too narrow (against the measured gaps in Chen and Kaltsoyannis, J. Phys. Chem. C 126, 11426, 2022; Lukens et al., Chemical Science, 2023; and Itoh et al., Journal of Luminescence, 2009).", "r²SCAN+U can choose the wrong magnetic order, or give one to a crystal that really has none."], "caution": "The crystal's structure or ground state is in some doubt; see the notes after the results.", "structure": {"cell": {"a": 5.451, "b": 6.656, "c": 6.697, "alpha": 80.54, "beta": 66.03, "gamma": 66.19}, "sites": [["U", "2i", 0.4016, 0.3987, 0.8004], ["Np", "1a", 0, 0, 0], ["Np", "2i", 0.2009, 0.2003, 0.3996], ["O", "2i", 0.07, 0.305, 0.1015], ["O", "2i", 0.1448, 0.9108, 0.2971], ["O", "2i", 0.2495, 0.508, 0.4908], ["O", "2i", 0.349, 0.1044, 0.6987], ["O", "2i", 0.4262, 0.7014, 0.9015]], "relaxed_in": "r²SCAN+U (U = 1 eV on uranium and 1 eV on Np)", "starting_structure": "a guess, made by putting other elements into another crystal's structure, and relaxing or resizing it with learned potentials"}, "values": {"mean_charges_e": {"U": 2.64, "Np": 2.56, "O": -1.3}, "mean_basin_volumes_Å3": {"U": 16.0, "Np": 15.7, "O": 12.4}}, "ground_state": {"method": "r²SCAN+U", "program": "our DFT code", "energy_above_hull_meV_per_atom": 0, "magnetic_order": "ferromagnetic", "kind_of_order_is_decided_in_this_method": false}, "notes_on_the_results": {"notes": ["The remaining notes are on the crystal's structure and ground state.", "The crystal's relaxation began in space group C2/m with 15 atoms in the primitive cell, and didn't keep that symmetry.", "The magnetic order is undecided, since an order that lay near or below parallel spins in rougher runs has no final run on this structure."]}, "run_times": {"this_property": ["Our DFT code, r²SCAN+U single point with Bader charges (30 atoms, 128 k-points, spin-polarised): 6.5 min on 16 vCPUs (Intel Xeon)."]}}